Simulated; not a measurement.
{"formula": "Rb4LuSbCl12", "space_group": "P4/mmm", "property": "spin–orbit splittings at the band edges", "method": {"name": "r²SCAN with spin–orbit coupling", "program": "dft", "known_error": "In our tests on 11 semiconductors with no atom heavier than tellurium, r²SCAN's split-off energies were typically 5% under the measured ones (in Carrier and Wei, arXiv:cond-mat/0403409), while its gaps are usually too narrow, and its spin splittings have had only one test against measurement (Sakano et al., arXiv:1205.3005)."}, "notes": ["The bands, and so the gap, were made self-consistent with spin–orbit coupling, with no atom moved.", "The crystal has an inversion, which with time reversal keeps every level twofold, so no band's spins are split.", "The remaining notes are on the crystal's structure and ground state.", "The gap of a halide in r²SCAN+rVV10 is typically 25 to 35% too narrow, by our tests."], "structure": {"cell": {"a": 7.188, "c": 9.896}, "sites": [["Rb", "4i", 0, 0.5, 0.2262], ["Lu", "1a", 0, 0, 0], ["Sb", "1d", 0.5, 0.5, 0.5], ["Cl", "2g", 0, 0, 0.2605], ["Cl", "2h", 0.5, 0.5, 0.2591], ["Cl", "4j", 0.252, 0.252, 0], ["Cl", "4k", 0.2642, 0.2642, 0.5]], "relaxed_in": "r²SCAN+rVV10", "starting_structure": "a guess, made by putting other elements into another crystal's structure, and relaxing or resizing it with learned potentials"}, "values": {"r²SCAN_gap_without_the_coupling_eV": 1.48, "r²SCAN_gap_with_the_coupling_eV": 1.49, "valence_top_at": "Γ", "conduction_bottom_at": "Γ", "valence_spin_splitting_meV": 0, "valence_spin_splitting_coefficient_α_eV_Å": 0, "conduction_spin_splitting_meV": 0, "conduction_spin_splitting_coefficient_α_eV_Å": 0}, "ground_state": {"method": "r²SCAN+rVV10", "program": "dft", "energy_above_hull_meV_per_atom": 0, "magnetic_order": "none"}, "notes_on_the_results": {"notes": ["Without the coupling, neither edge is a threefold level that lies clear of the other bands, so no split-off energy is given."]}, "run_times": {"this_property": ["r²SCAN single point, 2 runs (18 atoms): 12 s (36 k-points) and 36 s (72 k-points) on 4 vCPUs (Intel Xeon).", "r²SCAN single point with band energies (18 atoms, 36 k-points, bands at 29 k-points): 7 s on 16 vCPUs (AMD EPYC).", "r²SCAN single point with band energies (18 atoms, 36 k-points, bands at 3 k-points): 23 s on 4 vCPUs (Intel Xeon).", "r²SCAN+SOC single point with band energies (18 atoms, 36 k-points, with a search for the band edges over many further k-points): 12 s on 16 vCPUs (AMD EPYC).", "Together these used 9.8 vCPU-minutes."]}}